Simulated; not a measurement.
{"formula": "Ag2HgGeTeSe3", "space_group": "Cm", "property": "electric field gradients and quadrupole couplings", "method": {"name": "r²SCAN+rVV10", "program": "dft", "known_error": "These runs use's own PAW data, which differ from the ground state's."}, "notes": ["The gradients are for atoms at rest. Vzz is the tensor's principal value of largest size. A coupling is the size of eQVzz/h, for the isotope's tabulated quadrupole moment Q (Stone, IAEA, INDC(NDS)-0833, 2021). A site's number counts its element's sites in the structure's order.", "Spin–orbit coupling is left out, which can move the gradients at and beside Hg and Te. In our tests it moved some heavy elements' by next to nothing, and Bi's in Bi₂Se₃ by over half.", "We haven't compared a gradient at Hg with measurement, so the known error doesn't cover it.", "The remaining notes are on the crystal's structure and ground state.", "r²SCAN+rVV10 puts Cu's and Ag's filled d levels too high, so such a compound's gap is typically 0.6 to 1.1 eV too narrow, and can close."], "caution": "The crystal's structure or ground state is in some doubt; see the notes after the results.", "structure": {"cell": {"a": 8.577, "b": 8.35, "c": 7.338, "beta": 124.36}, "sites": [["Ag", "4b", 0, 0.222, 0], ["Hg", "2a", 0.4379, 0, 0.4846], ["Ge", "2a", 0.9497, 0, 0.4817], ["Te", "2a", 0.3162, 0, 0.7622], ["Se", "2a", 0.829, 0, 0.7021], ["Se", "4b", 0.3602, 0.2722, 0.2444]], "relaxed_in": "r²SCAN+rVV10", "starting_structure": "a calculated one from the Open Quantum Materials Database"}, "values": {"sites": {"Ag": {"Vzz_1e21_V_per_m2": -5.85, "asymmetry": 0.55}, "Hg": {"Vzz_1e21_V_per_m2": 19.9, "asymmetry": 0.43, "Vzz_axis": "at 67° to its shortest bond (to Se)", "isotope": "201Hg", "quadrupole_coupling_size_MHz": 187, "highest_NQR_line_MHz": 96.1}, "Ge": {"Vzz_1e21_V_per_m2": -1.2, "asymmetry": 0.65, "isotope": "73Ge", "quadrupole_coupling_size_MHz": 5.71, "highest_NQR_line_MHz": 0.918}, "Te": {"Vzz_1e21_V_per_m2": -45.6, "asymmetry": 0.79}, "Se1": {"Vzz_1e21_V_per_m2": 29.9, "asymmetry": 0.67}, "Se2": {"Vzz_1e21_V_per_m2": 26.9, "asymmetry": 0.57}}}, "ground_state": {"method": "r²SCAN+rVV10", "program": "dft", "energy_above_hull_meV_per_atom": 30, "magnetic_order": "none"}, "notes_on_the_results": {"notes": ["At Ag, Ge, Te, Se1 and Se2, a coarser mesh of k-points may change the gradient by up to a quarter, or by 0.04 × 10²¹ V/m² where it is small.", "The remaining notes are on the crystal's structure and ground state.", "The crystal's relaxation moved far from the starting structure."]}, "run_times": {"this_property": ["r²SCAN+rVV10 single point with electric field gradients (8 atoms, 2,025 k-points): 47 s on 16 vCPUs (AMD EPYC).", "r²SCAN+rVV10 single point with electric field gradients on a coarser k-mesh as a check (8 atoms, 896 k-points): 2.8 min on 4 vCPUs (Intel Xeon).", "Together these used 24 vCPU-minutes."]}}